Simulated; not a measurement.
{"formula": "K3UNb2O9", "space_group": "P-3m1", "property": "magnetic ground state among collinear orders", "method": {"name": "r²SCAN+U (U = 1 eV on uranium)", "program": "dft", "known_error": "On oxides and halides of Ce and uranium we have tested it on only two measured magnets, which are too few to give its error."}, "notes": ["The moments are spins alone, and a site's is that within a sphere whose radius is about 0.4 of its atom's shortest bond.", "The values with spin–orbit coupling rest on a further run, with no atom moved and the spins started along c. All the others leave it out. A small change in an actinide's spin doesn't show that the coupling matters little.", "The moments on uranium are the spins alone, without the orbital moment, which opposes the spin and is usually as large or larger. The real moments on uranium, and their order, may be quite different, or they may vanish.", "In our tests on UO₂, CeO₂ and CeF₃, the gap in r²SCAN+U was about 1 to 3 eV too narrow (against the measured gaps in Chen and Kaltsoyannis, J. Phys. Chem. C 126, 11426, 2022; Lukens et al., Chemical Science, 2023; and Itoh et al., Journal of Luminescence, 2009).", "With spin–orbit coupling a gap in r²SCAN+U is usually too narrow, so it needn't be nearer the real one than the gap without."], "caution": "Some of these results are doubtful; see the notes after them.", "values": {"magnetic_order": "ferromagnetic", "kind_of_order_is_decided_in_this_method": false, "net_moment_μB_per_formula_unit": 1.0, "magnetisation_T": 0.056, "site_moments_μB": {"U": 0.9}, "with_spin_orbit": {"sizes_of_spin_moments_μB": {"U": 0.83}, "net_spin_moment_μB_per_formula_unit": 0.94}, "without_it_on_the_same_k_points": {"sizes_of_spin_moments_μB": {"U": 0.9}, "net_spin_moment_μB_per_formula_unit": 1.0}, "list_of_orders": [{"order": "spins opposed in 2/3 of the U–U pairs at 5.79 Å and none at 7.11 Å", "energy_meV_per_magnetic_atom": -0.2}, {"order": "spins opposed in none of the U–U pairs at 5.79 Å and all at 7.11 Å", "energy_meV_per_magnetic_atom": -0.1}, {"order": "spins opposed in 2/3 of the U–U pairs at 5.79 Å and all at 7.11 Å", "energy_meV_per_magnetic_atom": -0.1}, {"order": "parallel spins", "energy_meV_per_magnetic_atom": 0}]}, "structure": {"cell": {"a": 5.793, "c": 7.115}, "sites": [["K", "1a", 0, 0, 0], ["K", "2d", "1/3", "2/3", 0.3308], ["U", "1b", 0, 0, 0.5], ["Nb", "2d", "1/3", "2/3", 0.8428], ["O", "3e", 0.5, 0, 0], ["O", "6i", 0.1735, 0.8265, 0.6775]], "relaxed_in": "r²SCAN+U (U = 1 eV on uranium)", "starting_structure": "a calculated one from the Alexandria database"}, "ground_state": {"method": "r²SCAN+U", "program": "dft", "energy_above_hull_meV_per_atom": 19}, "notes_on_the_results": {"notes": ["By their coarse meshes of k-points, the list's energies can be several meV off.", "The lowest orders that were compared lie within 1 meV per magnetic atom of each other, so in this method the crystal would order only below about 10 K, if at all, unless other pairs of spins couple more strongly.", "The magnetic order is undecided, since the lowest states are too close to rank with confidence. One of them has opposed spins and no net moment, and the values are for another.", "No state is clearly lower than this one, of those found from five collinear starts. The list's distances and energies, per U, are from rougher runs with fewer k-points, on the structure relaxed from parallel spins. With the full k-points, and relaxed only where that promised a gain, the best other state lies 0.2 meV per U lower. That is so slight that parallel spins are shown by convention. The list leaves out the state without moments, which lies at +886.", "The electrons with a U may settle in several states, and this is the lowest that a search found in this cell."]}}